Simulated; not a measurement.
{"formula": "Y3ScP4", "space_group": "Cmmm", "property": "band gap", "method": {"name": "HSE06, without phonons or spin–orbit coupling", "program": "dft", "known_error": "In our tests HSE06 closed several narrow gaps, of up to 0.3 eV, and an optical one of 0.75 eV. A zero can also be false where the real crystal has a lower symmetry."}, "values": {"band_gap_eV": 0.0}, "structure": {"cell": {"a": 7.912, "b": 11.195, "c": 3.96}, "sites": [["Y", "2a", 0, 0, 0], ["Y", "4f", 0.25, 0.25, 0.5], ["Sc", "2b", 0.5, 0, 0], ["P", "4h", 0.2598, 0, 0.5], ["P", "4i", 0, 0.2549, 0]], "relaxed_in": "r²SCAN", "starting_structure": "a calculated one from the Alexandria database"}, "ground_state": {"method": "r²SCAN", "program": "dft", "energy_above_hull_meV_per_atom": 24, "band_gap_eV": 0.0, "magnetic_order": "none"}, "notes_on_the_results": {"notes": ["The valence and conduction bands overlap, by at least 0.53 eV."]}, "run_times": {"this_property": ["HSE06 single point with band energies (8 atoms, 96 k-points, bands at 3 k-points): 19 s on 16 vCPUs (AMD EPYC)."]}}